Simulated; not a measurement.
{"formula": "Cu3B7O13Cl", "space_group": "F-43c", "property": "core-level binding energy in X-ray photoemission", "of": {"line": "B 1s"}, "method": {"name": "HSE06 without the valence electrons' spin–orbit coupling, with a core electron taken out of one atom in a supercell of 48 atoms, and the valence electrons relaxed (ΔSCF)", "program": "dft", "known_error": "In our tests without moments, this calculation in HSE06 missed 25 measured lines of B to Ti by 0.45 eV on average, mostly on the low side."}, "notes": ["The spins were started in the crystal's antiferromagnetic order.", "Counted from the valence band's top, an energy tells as much of that top as of the atom's charge, and a spectrum that is counted from the Fermi level would lie higher.", "The sites of B are numbered as the structure lists them, and a value without a site is the mean over its atoms.", "The energies are the calculation's own, with no measured line to set their scale. In the supercell, the DFT code's search for a lower state of the electrons was off. Satellites, vibrations and surfaces are left out.", "The remaining notes are on the crystal's structure and ground state.", "r²SCAN can choose the wrong magnetic order, or give one to a crystal that really has none."], "caution": "The crystal's structure or ground state is in some doubt; see the notes after the results.", "structure": {"cell": {"a": 11.924}, "sites": [["Cu", "24c", 0, 0.25, 0.25], ["B", "24d", 0.25, 0, 0], ["B", "32e", 0.0812, 0.0812, 0.0812], ["O", "8a", 0, 0, 0], ["O", "96h", 0.0172, 0.0995, 0.1804], ["Cl", "8b", 0.25, 0.25, 0.25]], "relaxed_in": "r²SCAN", "starting_structure": "a calculated one from the Materials Cloud three-dimensional crystals database, as copied in the data set Massive Atomic Diversity"}, "values": {"binding_energy_from_the_valence_band_top_eV": 189.27, "binding_energy_from_the_valence_band_top_by_site_eV": {"B1": 189.15, "B2": 189.35}, "counted_from": "the valence band's top"}, "ground_state": {"method": "r²SCAN", "program": "dft", "energy_above_hull_meV_per_atom": 0, "magnetic_order": "antiferromagnetic"}, "notes_on_the_results": {"notes": ["The same calculation in plain r²SCAN gives a mean of 190.72 eV. Part of that difference is the core's own, and alike in all of the element's crystals.", "The hole leaves the supercell charged. The DFT code adds 0.72 eV for its periodic images, with the electrons' permittivity of 3.8 that it gives in PBEsol+U.", "The remaining notes are on the crystal's structure and ground state.", "Without a U, the gap in r²SCAN of a compound with moments on an open d shell can be several times too narrow."]}, "run_times": {"this_property": ["HSE06 single point (48 atoms, 16 k-points, spin-polarised): 78 s on 16 vCPUs (AMD EPYC).", "PBEsol+U DFPT permittivity and Born charges with their ground state (48 atoms, 4×4×4 k-mesh, further k-points of its own for the field's response, spin-polarised): 97 s on 16 vCPUs (AMD EPYC).", "pydefect, image-charge correction: 2 s on 4 vCPUs (AMD EPYC).", "HSE06 ΔSCF core-level binding energy from a ground state and a core-hole run, 2 runs (48 atoms, 16 k-points, spin-polarised): 6.7 to 20 min each on 16 vCPUs.", "r²SCAN single point (48 atoms, 16 k-points, spin-polarised): 13 s on 16 vCPUs (AMD EPYC).", "r²SCAN ΔSCF core-level binding energy from a ground state and a core-hole run, 2 runs (48 atoms, 16 k-points, spin-polarised): 36 to 68 s each on 16 vCPUs (AMD EPYC).", "Together these used 8.5 vCPU-hours."]}}